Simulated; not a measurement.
{"material": "amorphous Si₁₇Se₈₃", "family": "selector and phase-change alloys", "design": {"base": "Se", "second": "Si", "second_percent": 17, "third": null, "third_percent": 0, "fourth": null, "fourth_percent": 0}, "nominal_atomic_percent": {"Se": 83.0, "Si": 17.0}, "method": "A learned potential (a NEP) cooled 6 melts of about 100 atoms (starting temperature 1200 K) at 0.7 K/ps, under 0.3 GPa, and another, PET-MAD, annealed them. r²SCAN+rVV10 then relaxed each glass's atoms and volume at 0 K. The melts were cooled under a load, which was chosen to bring six trial glasses near their measured densities. So fast a quench leaves more disorder than a real glass has, and the composition may really crystallise or unmix. VASP then calculated the cells in r²SCAN+rVV10 at one k-point, without spin. A cell counts as relaxed if no force is over 0.15 eV/Å. A learned potential proposes how the ions follow a strain or a field, and directions in which it slides are pinned. That can leave one cell's modulus a fifth too high. The moduli are Voigt's averages, an upper bound. Neighbours are counted within 0.4 Å of the sum of their covalent radii but not across four-membered rings, and their means are over the atoms. The mean bond length averages each kind of bond's median. The formation energy is from the elements' crystals and molecules, whose runs had their own cutoff and k-meshes, with no correction. The electrons' responses are plain r²SCAN's. The spectrum is of independent electrons on a finer mesh, with the empty bands raised by HSE06's shift. Tauc's line is fitted where α is 100,000 to 400,000 per cm. The index is at 1550 nm, from that spectrum alone. The index leaves out the defects' absorption, below the Tauc gap or under 0.25 eV in r²SCAN. A nearly gapless cell's index can be a fifth from the others'.", "check_against_measurements": {"summary": "Against measurements on chalcogenide films and glasses, this method's mean error, and its root-mean-square error in a change, were: density 3% low and 4% (32 cases, and 1 with no value); Young's modulus 14% low and 20% (32 cases); index 7% high and 11% (18 cases); dielectric constant κ 4% high and 24% (8 cases, and 2 with no value); Tauc gap 22% low and 29% (27 cases). Over amorphous materials of all sorts, they were 1% high and 2% for 50 bond lengths, and 1% high and 13% for 53 coordination numbers. Between like materials the Tauc gap did no better than predicting no change. There were too few cases to judge dielectric constant κ. No formation energy or thermal conductivity was compared.", "properties": {"density": {"bar": "met", "least_change_taken_as_resolved": "10%"}, "Young's modulus": {"bar": "missed, with an error in a change of 20%, against a bar of 13% and 44% for predicting no change", "least_change_taken_as_resolved": "22%"}, "refractive index": {"bar": "missed, with an error in a change of 11%, against a bar of 3.5% and 22% for predicting no change", "least_change_taken_as_resolved": "13%"}, "mean bond length": {"bar": "missed, with an error in a change of 2.7% among films, against a bar of 2% and 22% for predicting no change", "least_change_taken_as_resolved": "4%"}, "mean coordination number": {"bar": "missed, with an error in a change of 13% (15% among films), against a bar of 10% and 69% for predicting no change", "least_change_taken_as_resolved": "17%"}}, "failed": {"Tauc gap, between like materials": "an error in a change of 29%, against a bar of 9% and 24% for predicting no change"}}, "remarks": ["Tauc's line is fitted to the cells' mean r²SCAN spectrum of independent electrons, raised by that much, where α is 100,000 to 400,000 cm⁻¹."], "density_g_per_cm3": {"mean": 3.763, "standard_error": 0.04, "cells": 6}, "youngs_modulus_gpa": {"mean": 11.721, "standard_error": 0.584, "cells": 6}, "refractive_index": {"mean": 2.304, "standard_error": 0.017, "cells": 4}, "static_dielectric_constant": {"mean": 6.543, "standard_error": 0.08, "cells": 4}, "tauc_gap_ev": {"mean": 1.763, "standard_error": 0.061, "cells": 4}, "mean_coordination": {"mean": 2.34, "standard_error": 0.0, "cells": 6}, "mean_bond_length_angstrom": {"mean": 2.319, "standard_error": 0.001, "cells": 6}, "formation_energy_ev_per_atom": {"mean": -0.165, "standard_error": 0.002, "cells": 6}, "reuss_lower_bound_on_youngs_modulus_gpa": 9.751, "neighbours": {"Se": {"Se": {"number": 1.181, "median_distance_angstrom": 2.361}, "Si": {"number": 0.819, "median_distance_angstrom": 2.29}}, "Si": {"Se": {"number": 4.0, "median_distance_angstrom": 2.29}}}, "spectrum": {"note": "Near and below the gap it includes the defect states that so fast a quench leaves.", "photon_energy_ev": [0.8, 1.3, 1.8, 2.3, 2.8, 3.3, 3.8, 4.3, 4.8], "epsilon_2": [0.0, 0.0, 0.001, 0.589, 2.393, 3.864, 4.799, 5.341, 4.95]}, "notes_on_the_results": {"remarks": ["HSE06's highest filled and lowest empty levels at Γ, which may be a defect's, lie 2.05, 1.96, 2.06, 2.11 eV apart in the cells. It puts the six levels on each side of the gap 0.68 eV further apart, on average, than r²SCAN does.", "The cells' own indices are 2.296, 2.300, 2.271, 2.349, and those cells' mean density is 3.729 g/cm³."]}, "run_times": ["melt and quench on a learned NEP in LAMMPS, and an anneal on PET-MAD-S 1.6, 6 runs (100 atoms): 799 to 1,347 s each on 4 vCPUs (AMD EPYC).", "r²SCAN+rVV10 relaxation in VASP, 6 runs (100 atoms): 389 to 868 s each on 16 vCPUs (AMD EPYC, Intel Xeon).", "r²SCAN response to a field in VASP, 4 runs (100 atoms): 1,480 to 4,126 s each on 16 vCPUs (AMD EPYC, Intel Xeon).", "r²SCAN+rVV10 force constants in VASP, 4 runs (100 atoms): 503 to 1,401 s each on 16 vCPUs (AMD EPYC).", "r²SCAN+rVV10 elastic constants in VASP, 6 runs (100 atoms): 699 to 1,281 s each on 16 vCPUs (AMD EPYC, Intel Xeon).", "HSE06 levels in VASP, 4 runs (100 atoms): 214 to 340 s each on 16 vCPUs (AMD EPYC).", "r²SCAN optical spectrum in VASP, 4 runs (100 atoms): 372 to 684 s each on 16 vCPUs (AMD EPYC, Intel Xeon)."]}